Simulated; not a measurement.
{"formula": "Sr3AsN", "space_group": "Pnma", "property": "electronic permittivity and Born charges", "method": {"name": "HSE06 perturbation theory, with the ions held, on the structure from r²SCAN+rVV10", "program": "our DFT code", "known_error": "In our tests of HSE06 on 19 crystals without moments, the electronic permittivity was typically 2% from the measured one, and at worst 35% too low."}, "notes": ["The indices and the reflectance, at normal incidence, hold well below the gap and above the vibrations, and the polarisability is by Clausius and Mossotti's relation. A single permittivity is a mean over directions, and the single index and the reflectance follow from the mean electronic permittivity. The principal indices are listed lowest first, and the birefringence is their spread.", "Tensors have x along a and y in the plane of a and b, and a Born tensor is that of the atom at its site's listed position, with a row for each direction of the field. An element's sites are numbered in the structure's order.", "The structure's stability wasn't tested in HSE06.", "The remaining notes are on the crystal's structure and ground state.", "The gap in r²SCAN+rVV10 is typically 20 to 30% too narrow, by our tests."], "caution": "Some of these results are doubtful; see the notes after them.", "structure": {"cell": {"a": 7.204, "b": 10.139, "c": 7.126}, "sites": [["Sr", "4c", 0.0159, 0.25, 0.0636], ["Sr", "8d", 0.21, 0.0336, 0.7096], ["As", "4c", 0.4642, 0.25, 0.9929], ["N", "4a", 0, 0, 0]], "relaxed_in": "r²SCAN+rVV10", "starting_structure": "a calculated one from the Open Quantum Materials Database"}, "values": {"electronic_permittivity": 6.74, "refractive_index": 2.6, "principal_refractive_indices": [2.581, 2.595, 2.613], "birefringence": 0.032, "reflectance_below_the_gap": 0.197, "electronic_polarisability_Å3_per_formula_unit": 20.4, "electronic_permittivity_tensor": [[6.83, 0, 0], [0, 6.73, 0], [0, 0, 6.66]], "born_charges_e": [{"site": "Sr1", "mean": 2.3, "tensor": [[2.32, 0, -0.15], [0, 2.35, 0], [-0.03, 0, 2.24]]}, {"site": "Sr2", "mean": 2.29, "tensor": [[2.3, 0.05, -0.03], [-0.02, 2.3, 0.21], [0, 0.18, 2.27]]}, {"site": "As", "mean": -3.04, "tensor": [[-3.04, 0, 0.02], [0, -3.07, 0], [0.06, 0, -3.01]]}, {"site": "N", "mean": -3.85, "tensor": [[-3.89, -0.17, 0.26], [-0.2, -3.88, -0.17], [-0.29, 0.29, -3.77]]}]}, "ground_state": {"method": "r²SCAN+rVV10", "program": "our DFT code", "energy_above_hull_meV_per_atom": 0, "magnetic_order": "none"}, "notes_on_the_results": {"notes": ["Those differ slightly, which adds to the error of any difference between the runs, and can by itself fail a check.", "The field's k-mesh was a little too coarse. So HSE06's response is corrected by two thirds of the change that r²SCAN shows from that mesh to a converged one, since HSE06's electronic permittivity changed by about that share in our tests. Uncorrected, the mean electronic permittivity is 6.69.", "Where the gap without exact exchange is narrow or closed, as it is here, HSE06's electronic permittivity can be far off.", "The remaining notes are on the crystal's structure and ground state.", "An estimate puts this formula's other structure higher. It rests on a stored DFT result in VASP's r²SCAN+rVV10, shifted by a fit to the scale of our DFT code's r²SCAN+rVV10. Only the shift depends on a structure that a learned potential relaxed."]}, "run_times": {"this_property": ["Our DFT code, HSE06 single point (20 atoms, 3×3×3 k-mesh): 62 s on 16 vCPUs (Intel Xeon).", "Our DFT code, HSE06 DFPT permittivity and Born charges with their ground state (20 atoms, 3×3×3 k-mesh): 52 min on 32 vCPUs (Intel Xeon).", "Our DFT code, r²SCAN DFPT permittivity and Born charges with their ground state (20 atoms, 3×3×3 k-mesh): 4.3 min on 16 vCPUs (Intel Xeon).", "Our DFT code, r²SCAN DFPT permittivity and Born charges with their ground state (20 atoms, 54 k-points, further k-points of its own for the field's response): 53 s on 16 vCPUs (AMD EPYC).", "Together these used 29 vCPU-hours."]}}